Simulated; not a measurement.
{"formula": "Ni3S2", "space_group": "R32", "property": "Bader charges", "method": {"name": "r²SCAN, with Bader's analysis of the density", "program": "our DFT code", "known_error": "In our tests on over 100 crystals, our DFT code's and VASP's mean charges of an element differed by 0.01 e in the median, and by about 0.3 e at most, in perchlorates, where our DFT code's match a calculation with all the electrons."}, "notes": ["A Bader charge is not an oxidation state: in a salt it's usually smaller, and in an alloy it also counts how the atoms share the space.", "Our own script averages the atoms' charges, and gives any maximum of the density on a bond between two like atoms of a non-metal or metalloid to those atoms.", "Electrons between the atoms, as in an electride, count as an atom's unless the density has a maximum there."], "values": {"mean_charges_e": {"Ni": 0.43, "S": -0.64}, "mean_basin_volumes_Å3": {"Ni": 10.8, "S": 16.6}}, "structure": {"cell": {"a": 5.676, "c": 7.059}, "sites": [["Ni", "9d", 0.7449, 0, 0], ["S", "6c", 0, 0, 0.2455]], "relaxed_in": "r²SCAN", "starting_structure": "a measured one from the Crystallography Open Database"}, "ground_state": {"method": "r²SCAN", "program": "our DFT code", "energy_above_hull_meV_per_atom": 0, "magnetic_order": "none"}, "run_times": {"this_property": ["Our DFT code, r²SCAN single point with Bader charges (5 atoms, 1,372 k-points): 8 s on 4 vCPUs (AMD EPYC)."]}}